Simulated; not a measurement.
{"formula": "Na2TlBiSe4", "space_group": "P2/m", "property": "electric field gradients and quadrupole couplings", "method": {"name": "r²SCAN+rVV10", "program": "dft", "known_error": "In our tests on 74 crystals, 83 quadrupole couplings of various elements lay typically 10% from the measured ones, and within 25% four times in five, though small ones can be far off."}, "notes": ["The gradients are for atoms at rest. Vzz is the tensor's principal value of largest size. A coupling is the size of eQVzz/h, for the isotope's tabulated quadrupole moment Q (Stone, IAEA, INDC(NDS)-0833, 2021, and for Bi arXiv:2503.19488). A site's number counts its element's sites in the structure's order. The gradients are calculated with harder PAW data than usual, which can change the gradients at elements other than Bi by about a tenth.", "Spin–orbit coupling is left out, which can move the gradients at and beside Tl and Bi. In our tests it moved some heavy elements' by next to nothing, and Bi's in Bi₂Se₃ by over half.", "The remaining notes are on the crystal's structure and ground state.", "Without spin–orbit coupling, the gap in r²SCAN+rVV10 of a compound of Pb, Bi or Po can be far wider than the real one, as it is in PbTe and Bi₂Te₃."], "values": {"sites": {"Na1": {"Vzz_1e21_V_per_m2": -0.148, "asymmetry": 0.32, "isotope": "23Na", "quadrupole_coupling_size_MHz": 0.373, "highest_NQR_line_MHz": 0.19}, "Na2": {"Vzz_1e21_V_per_m2": -0.185, "asymmetry": 0.13, "isotope": "23Na", "quadrupole_coupling_size_MHz": 0.466, "highest_NQR_line_MHz": 0.234}, "Tl": {"Vzz_1e21_V_per_m2": 3.57, "asymmetry": 0.65}, "Bi": {"Vzz_1e21_V_per_m2": 3.19, "asymmetry": 0.26, "Vzz_axis": "at 44° to its shortest bond (to Se)", "isotope": "209Bi", "quadrupole_coupling_size_MHz": 32.5, "highest_NQR_line_MHz": 5.39}, "Se1": {"Vzz_1e21_V_per_m2": 6.09, "asymmetry": 0.61}, "Se2": {"Vzz_1e21_V_per_m2": 2.63, "asymmetry": 0.52}}}, "structure": {"cell": {"a": 7.125, "b": 4.125, "c": 7.387, "beta": 108.91}, "sites": [["Na", "1a", 0, 0, 0], ["Na", "1e", 0.5, 0.5, 0], ["Tl", "1f", 0, 0.5, 0.5], ["Bi", "1g", 0.5, 0, 0.5], ["Se", "2m", 0.2365, 0, 0.7334], ["Se", "2n", 0.2488, 0.5, 0.258]], "relaxed_in": "r²SCAN+rVV10", "starting_structure": "a calculated one from the Alexandria database"}, "ground_state": {"method": "r²SCAN+rVV10", "program": "dft", "energy_above_hull_meV_per_atom": 19, "magnetic_order": "none"}, "notes_on_the_results": {"notes": ["By Löwdin's projections, Bi's p orbital along the axis of Vzz holds 0.75 electrons, and the two across it 0.74 each on average. These counts move charge from anions to cations, so they compare only between sites with like neighbours, and to about 0.03 electron. In our tests an imbalance of under 0.2 electron followed the gradient poorly."]}, "run_times": {"this_property": ["r²SCAN+rVV10 single point with electric field gradients (8 atoms, 200 k-points, 800 eV cutoff): 67 s on 4 vCPUs (Intel Xeon).", "r²SCAN+rVV10 single point (8 atoms, 200 k-points): 34 s on 4 vCPUs (Intel Xeon).", "Together these used 6.7 vCPU-minutes."]}}